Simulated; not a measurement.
{"formula": "K3PrNd2S6", "space_group": "C2/m", "property": "relaxed structure and formation energy", "method": {"name": "r²SCAN+rVV10", "program": "our DFT code"}, "notes": ["A learned potential took the relaxation's first steps, and DFT finished it. No distortion of lower symmetry was looked for, except any that an order of spins or orbitals brings, so the crystal may be unstable against one.", "The hull is built from a list of measured and predicted phases of these elements, in the same method. Most of those were relaxed by a learned potential and then loosely by DFT, which in a few left the potential's cell as it was.", "A label such as K1 counts that element's sites, in the structure's order.", "The formation energy is relative to bcc K, double hcp Pr, double hcp Nd and orthorhombic S₈.", "Our list of phases has no other structure of this formula, so none was compared.", "Pr and Nd are calculated as trivalent, with their 4f electrons held in the core, so those moments and levels are left out. Their PAW files are pslibrary's, regenerated with an added f projector that was set by agreement with VASP.", "Holding 4f in the core leaves false steps in formation energy from one lanthanide to the next. The energy above the hull mostly cancels these steps. A frozen 4f shell overstates the lanthanides' contraction. In our r²SCAN tests against measured cells, insulators' volumes were typically 2% too large with Pr or Nd and 1 to 2% too small with Dy to Tm, against 0.5% too large with Y, La or Lu.", "The gap in r²SCAN+rVV10 is usually too narrow, but the 4f levels that are left out, above all Pr's and Tb's, can really lie inside a wide gap, and make the real one narrower still."], "values": {"formation_energy_eV_per_atom": -2.145, "energy_above_hull_meV_per_atom": 0, "band_gap_eV": 2.53, "gap_is_direct": false, "least_direct_gap_eV": 2.83, "density_g_per_cm3": 3.71, "volume_Å3_per_atom": 27.6, "magnetic_order_without_4f_moments": "none", "dimensions_of_bonding": 3, "is_polar": false, "nearest_neighbours_Å": {"Nd–S": 2.86, "Pr–S": 2.88, "K–S": 3.19}, "neighbours": {"K1": "6 S (2 at 3.19 and 4 at 3.21 Å) [KS₆ octahedron, angles 81 to 99°]", "K2": "6 S (2 at 3.19 and 4 at 3.21 Å) [KS₆ octahedron, angles 81 to 99°]", "Pr": "6 S at 2.88 Å [PrS₆ octahedron, angles 86 to 94°]", "Nd": "6 S at 2.86 Å [NdS₆ octahedron, angles 86 to 94°]", "S1": "2 Nd at 2.86 Å, 1 Pr at 2.88 Å and 3 K (1 at 3.19 and 2 at 3.21 Å)", "S2": "2 Nd at 2.86 Å, 1 Pr at 2.88 Å and 3 K (1 at 3.19 and 2 at 3.21 Å)"}, "lowest_mixture_of_other_formulas": [{"formula": "KNdS2", "space_group": "R-3m", "share_of_atoms": 0.667, "formation_energy_eV_per_atom": -2.15, "structure_is_from": "the Materials Project"}, {"formula": "KPrS2", "space_group": "R-3m", "share_of_atoms": 0.333, "formation_energy_eV_per_atom": -2.134, "structure_is_from": "the Materials Project"}], "energy_above_that_mixture_meV_per_atom": 0}, "structure": {"cell": {"a": 7.244, "b": 12.547, "c": 7.678, "beta": 108.33}, "sites": [["K", "2a", 0, 0, 0], ["K", "4g", 0, 0.3335, 0], ["Pr", "2d", 0, 0.5, 0.5], ["Nd", "4h", 0, 0.1667, 0.5], ["S", "4i", 0.2352, 0, 0.7115], ["S", "8j", 0.2382, 0.3323, 0.7116]], "relaxed_in": "r²SCAN+rVV10", "before_relaxation": {"source": "a calculated one from the Alexandria database", "space_group": "C2/m", "cell": {"a": 7.289, "b": 12.624, "c": 7.79, "beta": 108.17}, "sites": [["K", "2a", 0, 0, 0], ["K", "4g", 0, 0.3334, 0], ["Pr", "2d", 0, 0.5, 0.5], ["Nd", "4h", 0, 0.1667, 0.5], ["S", "4i", 0.2342, 0, 0.7081], ["S", "8j", 0.2369, 0.3324, 0.708]]}}, "notes_on_the_results": {"notes": ["Through its 6 S, Pr shares edges with 6 Nd. Through its 6 S, Nd shares edges with 3 Pr and 3 Nd. That count leaves out K.", "No moments survive from a start with parallel spins.", "The band gap is indirect, from Γ to the zone-boundary point k = (0, 1, 0). The least direct gap lies at a point near k = (0, 0.89, 0). Here k is in the reciprocal axes of the conventional cell."], "on_the_method": {"known_error": "On compounds with a large volume per atom in our tests, it missed measured formation enthalpies by 0.06 eV per atom and volumes by 1.7% on average. Its competing phases and elements may have used any of our builds. Put on one zero, their energies agreed within 0.13 meV per atom in nine of ten, but about one magnetic run in fifty ended in another state."}}, "run_times": {"relaxation_and_ground_state": ["The learned potential PET-OMat, first guess at the structure, which DFT may not use (12 atoms): 11 s on 4 vCPUs (AMD EPYC).", "Our DFT code, r²SCAN+rVV10 single point (12 atoms, 30 k-points, spin-polarised): 29 s on 4 vCPUs (Intel Xeon).", "Our DFT code, r²SCAN+rVV10 single point (12 atoms, 5×5×5 k-mesh): 8 s on 16 vCPUs (Intel Xeon).", "Our DFT code, r²SCAN+rVV10 relaxation (12 atoms, 30 k-points, 5 steps): 11 s on 16 vCPUs (Intel Xeon).", "Our DFT code, r²SCAN+rVV10 single point with band energies, 2 runs (12 atoms, 30 k-points): 8 s (bands at 34 k-points) and 12 s (bands at 77 k-points) on 16 vCPUs (Intel Xeon).", "Our DFT code, r²SCAN+rVV10 single point with band energies (12 atoms, 30 k-points, bands at 18 k-points): 22 s on 4 vCPUs (Intel Xeon).", "Together these used 15 vCPU-minutes."]}}